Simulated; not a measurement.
{"formula": "Ti3Al", "space_group": "Pm-3m", "property": "phonon-limited electrical resistivity", "method": {"name": "An attempt at harmonic phonons and their coupling to the electrons by linear response in r²SCAN, without spin–orbit coupling, and then at the Boltzmann equation, whose result our own script scales to the converged plasma energy", "program": "dft", "known_error": "In our tests it gave 0.35 to 1.6 times the measured resistivities of 37 compounds, and typically 0.85 times."}, "notes": ["Spin fluctuations are left out, and if they are strong here they would add to the resistivity."], "caution": "Some of these results are doubtful; see the notes after them.", "values": {"resistivity_300K_microohm_cm": null}, "structure": {"cell": {"a": 4.048}, "sites": [["Ti", "3c", 0, 0.5, 0.5], ["Al", "1a", 0, 0, 0]], "relaxed_in": "r²SCAN", "starting_structure": "a calculated one from the Alexandria database"}, "ground_state": {"method": "r²SCAN", "program": "dft", "energy_above_hull_meV_per_atom": 28, "magnetic_order": "antiferromagnetic"}, "notes_on_the_results": {"notes": ["No value is given. The ground state has moments, which a run in PBEsol didn't keep, and this calculation is of the crystal without them.", "The run's numbers follow all the same. They may be far off.", "The DFT code relaxed the crystal again in r²SCAN, where its volume is 0.5% smaller. Linear response gave its harmonic phonons and their coupling to the electrons, on a mesh that stands for a supercell 12 Å wide. The electrons' smearing of 0.4 eV, with which the phonons were calculated, can hide a weak charge-density wave. For the sums over the Fermi surface, the phonons and their coupling were interpolated onto a much denser mesh.", "By the Boltzmann equation, phonons give a perfect crystal 58.5 μΩ cm at 300 K.", "Carriers, in r²SCAN: a plasma energy of 3.30 eV, 0.99 states per eV per atom at the Fermi level, and a root mean square speed of 0.26 × 10⁶ m/s.", "Scattering: λ = 0.56, and λ_tr = 0.59 with each collision counted by how much it turns the current. Half of λ_tr comes from phonons under 21.7 meV. The lifetime, by Drude's formula, is 7.70 fs.", "In μΩ cm, the resistivity is 1207 λ_tr over the square of the plasma energy in eV, times 0.94 for how fully 300 K excites the phonons, and times 0.95 for the rest: the current favours the states that scatter least, and the bands change within kT of the Fermi level. With only the temperature and the phonons' excitation changed, as in Ziman's formula, it rises by 0.374% per K at 300 K, and falls to 7.73 μΩ cm at 77 K, where that formula errs high. Half of the resistivity at 77 K comes from phonons under 17.3 meV.", "The mean free path, weighted by the current, is 2.45 nm. That is so short that a real crystal's resistivity would begin to saturate, below this value. A square wire 8 nm wide along an edge of the cubic cell would have 72.6 μΩ cm, if its walls scatter every electron diffusely. Wires in other directions may differ: in our two tests on cubic metals, they gave up to 7% more in NiAl, and about twice as much in ReO₃.", "By Drude's formula, the resistivity is scaled from the plasma energy on the Fermi surface's mesh to the converged one. The mean free path isn't scaled, and its change with the mesh isn't given. With an eighth of the points on the mesh for the Fermi surface, the resistivity comes out 6% higher, and the wire's differs by 5%. That is usually mostly the coarser mesh's own error, and no error bar. The full mesh's density of states is within 3% of the converged one. The phonons' own mesh wasn't refined. The phonons were calculated directly at none of the wavevectors that would double the primitive cell, so an instability there could be missed.", "The remaining notes are on the crystal's structure and ground state.", "The crystal lies 28 meV per atom above another structure of this formula, one from the Materials Project in space group P6_3/mmc.", "DFT often gives a metal weak moments that the real one lacks, so this one's may not be real.", "In its magnetic order, a distortion strains the crystal by up to 0.4%, which is averaged out in the structure that is given."]}, "run_times": {"this_property": ["r²SCAN single point (4 atoms, 128 k-points): 5 s on 4 vCPUs (Intel Xeon).", "r²SCAN relaxation, 2 runs (4 atoms): 9 s (9×9×9 k-mesh, 5 steps) and 13 s (3,456 k-points, 2 steps) on 4 vCPUs (Intel Xeon).", "r²SCAN DFPT electron–phonon coupling with its ground state, Boltzmann resistivity and Eliashberg equations (4 atoms, 9×9×9 k-mesh, 3×3×3 q-mesh, 24×24×24 fine k- and q-mesh): 3.2 min on 16 vCPUs (Intel Xeon).", "Together these used 54 vCPU-minutes."]}}